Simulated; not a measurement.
{"formula": "Bi2Mg4O9", "space_group": "P-3c1", "property": "Seebeck coefficient against doping and temperature", "of": {"carriers": "electrons"}, "method": {"name": "Boltzmann equation at a constant relaxation time, on HSE06's bands with spin–orbit coupling, as our own script fitted them to its levels and r²SCAN's", "program": "The DFT code and BoltzTraP2 26.3.1", "known_error": "In our only tests with gaps over 1 eV in r²SCAN, on three oxides and TiCoSb, whose gaps reach 2.2 eV, it fell short of all 14 measured coefficients, typically by a third."}, "notes": ["BoltzTraP2 interpolated the bands from 94 k-points that symmetry leaves distinct, and misses further points near the edges by about 4 meV.", "Each mass is that of one parabolic band with as many electrons and the same conductivity or Seebeck coefficient.", "The values without an axis are for grains of all orientations side by side.", "While one sign of carrier conducts, the coefficient depends on how the relaxation time changes with energy, and not on its length. The second set of values has scattering in proportion to the density of states, which in doped crystals missed measurements by more, nearly always falling short, and sometimes had the wrong sign.", "The highest power factor is sought among the dopings of 10¹⁷ to 10²¹ per cm³ that give the coefficient the carriers' own sign, and leave the Fermi level within 0.5 eV of the gap.", "Doping only moves the Fermi level in the static crystal's bands, which is crude at 10²¹ per cm³. Phonon drag and polarons are left out, and whether the crystal can be so doped or so heated isn't calculated.", "The remaining notes are on the crystal's structure and ground state.", "The gap in r²SCAN is typically 20 to 30% too narrow, by our tests."], "caution": "Some of these results are doubtful; see the notes after them.", "values": {"net_doping_per_cm3": [1e+18, 1e+19, 1e+20, 1e+21], "seebeck_coefficient_microvolt_per_K": {"300 K": [-360, -175, -54, null], "600 K": [-453, -260, -100, null], "900 K": [-509, -313, -138, null]}, "seebeck_coefficient_with_scattering_by_density_of_states_microvolt_per_K": {"300 K": [-306, -130, -30, null], "600 K": [-398, -207, -60, null], "900 K": [-451, -256, -87, null]}, "seebeck_coefficient_by_axis_microvolt_per_K": {"a": {"300 K": [-360, -175, -52, null], "600 K": [-453, -259, -97, null], "900 K": [-507, -312, -135, null]}, "c": {"300 K": [-358, -174, -59, null], "600 K": [-454, -261, -107, null], "900 K": [-512, -317, -143, null]}}, "conductivity_over_relaxation_time_1e18_per_ohm_m_s": {"300 K": [0.076, 0.75, 6.6, null], "600 K": [0.072, 0.71, 6.5, null], "900 K": [0.068, 0.67, 6.2, null]}, "conductivity_over_relaxation_time_by_axis_1e18_per_ohm_m_s": {"a": {"300 K": [0.077, 0.75, 6.7, null], "600 K": [0.072, 0.71, 6.5, null], "900 K": [0.068, 0.67, 6.1, null]}, "c": {"300 K": [0.076, 0.74, 6.4, null], "600 K": [0.071, 0.7, 6.5, null], "900 K": [0.067, 0.67, 6.3, null]}}, "fermi_level_above_the_conduction_band_bottom_eV": {"300 K": [-0.04, 0.03, 0.2, null], "600 K": [-0.14, -0.01, 0.19, null], "900 K": [-0.26, -0.08, 0.17, null]}, "conductivity_mass_in_electron_masses": {"300 K": [0.37, 0.38, 0.43, null], "600 K": [0.39, 0.4, 0.43, null], "900 K": [0.42, 0.42, 0.45, null]}, "seebeck_mass_in_electron_masses": {"300 K": [0.35, 0.36, 0.39, null], "600 K": [0.37, 0.37, 0.39, null], "900 K": [0.38, 0.38, 0.39, null]}, "highest_power_factor_over_relaxation_time_1e10_W_per_m_K2_s": {"300 K": 2.4, "600 K": 6.7, "900 K": 12}, "doping_at_that_power_factor_per_cm3": {"300 K": 2e+19, "600 K": 6e+19, "900 K": 1e+20}, "seebeck_coefficient_at_that_power_factor_microvolt_per_K": {"300 K": -135, "600 K": -129, "900 K": -140}, "gap_of_these_bands_eV": 2.88}, "structure": {"cell": {"a": 5.287, "c": 14.23}, "sites": [["Bi", "4c", 0, 0, 0.1406], ["Mg", "4d", "1/3", "2/3", 0.0166], ["Mg", "4d", "1/3", "2/3", 0.3124], ["O", "6f", 0.2966, 0, 0.25], ["O", "12g", 0.0298, 0.3704, 0.9163]], "relaxed_in": "r²SCAN", "starting_structure": "a calculated one from the Alexandria database"}, "ground_state": {"method": "r²SCAN", "program": "dft", "energy_above_hull_meV_per_atom": 0, "magnetic_order": "none"}, "notes_on_the_results": {"notes": ["The bands are r²SCAN's, corrected by a fit to HSE06's own levels at 49 k-points. Near the edges the fit misses a point that is left out of it by about 11 meV, on average.", "The bands have a gap of 2.88 eV, against a gap of 1.89 eV in r²SCAN with spin–orbit coupling.", "Within 0.3 eV of their bottom, the conduction bands have minima at Γ (one valley). Near the valence band's top the fit misses one of HSE06's own levels by 31 meV.", "A null Seebeck coefficient at one doping is where the Fermi level would lie over 0.5 eV beyond the gap, which wasn't calculated."]}, "run_times": {"this_property": ["r²SCAN+SOC single point with band energies, 7 runs (30 atoms, 36 k-points): from 14 s (bands at 3 k-points) to 38 s (bands at 35 k-points) on 16 vCPUs (AMD EPYC), summing to 3.2 min.", "Gaussian-process model of a hybrid's correction to the bands, 4 runs: 1 to 2 s each on 4 vCPUs (AMD EPYC), summing to 6 s.", "HSE06+SOC single point with band energies, 7 runs (30 atoms, 36 k-points, bands at 6 k-points, light settings): 3.5 to 4.7 min each on 32 vCPUs (AMD EPYC), summing to 27 min.", "BoltzTraP2, band interpolation and Boltzmann transport (30 atoms, 26 bands, 94 irreducible k-points): 5 s on 4 vCPUs (AMD EPYC).", "BoltzTraP2, band interpolation and search for valleys (30 atoms, 26 bands, 94 irreducible k-points): 2 s on 4 vCPUs (AMD EPYC).", "Together these used 15 vCPU-hours."]}}